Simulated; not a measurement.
{"formula": "Bi2Te3", "space_group": "R-3m", "property": "relaxed structure and ground state", "method": {"name": "PBEsol", "program": "VASP 6.6.1", "in_general": "The crystal is relaxed with density functional theory in VASP, a plane-wave PAW code, using PBEsol, a GGA functional, with spin. DFT starts from a learned potential's guess (PET-MAD or PET-OMat) where that lies near the starting structure, and from the starting structure too where the guess goes far. A few collinear magnetic orders are tried wherever a moment survives, and the relaxation keeps the starting symmetry unless such an order lowers it. All this is at 0 K, for perfectly ordered crystals, without zero-point energy, spin–orbit coupling, a Hubbard U or long-range dispersion forces. VASP gives the energies, forces and stresses, and our own optimiser moves the atoms and the cell, with the stress corrected for the finite cutoff.", "caveats": ["Spin–orbit coupling, which is left out, may narrow or close this gap. In our tests on 266 insulators with bismuth, pooled over methods from PBE and r²SCAN to hybrids and G₀W₀, it took 0.45 eV off the gap in the median, and up to 1.7."]}, "values": {"volume_Å3_per_atom": 34.02, "density_g_per_cm3": 7.82, "formation_energy_eV_per_atom": -0.206, "band_gap_eV": 0.26, "least_direct_gap_eV": 0.26, "magnetic_order": "none"}, "structure": {"cell": {"a": 4.38, "c": 30.711}, "sites": [["Bi", "6c", 0, 0, 0.3992], ["Te", "3a", 0, 0, 0], ["Te", "6c", 0, 0, 0.2115]], "relaxed_in": "PBEsol", "starting_structure": "a measured one from the Crystallography Open Database", "before_relaxation": {"space_group": "R-3m", "cell": {"a": 4.395, "c": 30.44}, "sites": [["Bi", "6c", 0, 0, 0.4005], ["Te", "3a", 0, 0, 0], ["Te", "6c", 0, 0, 0.2097]]}}, "measured": ["Measured at an unlisted temperature: a = 4.395 Å and c = 30.440 Å (Feutelais et al., Materials Research Bulletin, 1993; COD 9012064). The relaxed volume is 0.2% larger. In the measured cell, the relaxed fractional coordinates put every atom within 0.06 Å of its measured place."], "notes_on_the_results": {"notes": ["Relaxed Bi₂Te₃: space group R-3m, 5 atoms in the primitive cell, 34.02 Å³ per atom, 7.82 g/cm³", "Neighbours: Bi has 6 Te (3 at 3.06 and 3 at 3.24 Å) [BiTe₆ octahedron, angles 85 to 92°]. Te1 has 6 Bi at 3.24 Å. Te2 has 3 Bi at 3.06 Å.", "The strongest bonds, judged by their lengths, form layers, and the shortest contact between those is Te–Te at 3.74 Å.", "DFT ends in this structure both from the starting structure and from a learned potential's guess.", "Formation energy: −0.206 eV per atom, from rhombohedral Bi (space group R-3m) and trigonal Te (space group P3_121).", "Magnetism: no moments survive from a start with parallel spins.", "Band gap (PBEsol): 0.26 eV, direct, at Γ. Spin–orbit coupling, which is left out, may narrow or close this gap. In our tests on 266 insulators with bismuth, pooled over methods from PBE and r²SCAN to hybrids and G₀W₀, it took 0.45 eV off the gap in the median, and up to 1.7."]}, "run_times": {"this_calculation": ["VASP, PBEsol single point, 2 runs (5 atoms, spin-polarised, light settings): 15 s (49 k-points) and 25 s (32 k-points) on 16 vCPUs (AMD EPYC).", "The learned potential PET-OMat, finite-difference Hessian to precondition DFT's relaxation, 4 runs (5 atoms): 7 to 9 s each on 4 vCPUs, summing to 32 s.", "VASP, PBEsol relaxation, 4 runs (5 atoms): from 45 s (64 k-points, 4 steps) to 72 s (121 k-points, 5 steps) on 16 vCPUs, summing to 3.6 min.", "VASP, PBEsol single point with band energies (5 atoms, 121 k-points, bands at 119 k-points): 53 s on 16 vCPUs (AMD EPYC).", "Together these used 85 vCPU-minutes."]}}